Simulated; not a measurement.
{"formula": "Ba3Si2As4", "space_group": "C2/c", "property": "point defect", "of": {"defect": "interstitial H"}, "method": {"name": "HSE06 supercell at one k-point, with the atoms held where r²SCAN+rVV10 left them after a search in PBEsol, and corrected for its size", "program": "VASP 6.6.1, with our DFT code for the band gap and the permittivities, and pydefect 0.10.1 for the correction", "known_error": "Hydrogen's levels were 0.09 eV from measured ones on average in eight semiconductors."}, "notes": ["Charges from +1 to −1 were calculated, in a supercell of 54 atoms whose images lie 10.9 Å apart. There, at one mean-value k-point, away from Γ, VASP relaxed 14 defect structures with PBEsol, and then, with r²SCAN+rVV10, the best at each charge that the defect held. A relaxation stops, often at its first step in the second functional, once it is predicted to gain under 4 meV more in the first or 8 meV in the second, and that gain is counted. One that runs out of steps may have up to 50 meV left. The size correction (after Kumagai and Oba) uses a static permittivity of 16 to 21 by axis.", "Only its likeliest places were calculated, so a lower one may have been missed. Only the nearest neighbours are listed, so longer bonds may be left out."], "caution": "The crystal's structure or ground state is in some doubt; see the notes after the results.", "structure": {"cell": {"a": 9.566, "b": 17.481, "c": 7.718, "beta": 122.58}, "sites": [["Ba", "4e", 0, 0.0565, 0.25], ["Ba", "4e", 0, 0.5659, 0.25], ["Ba", "4e", 0, 0.8097, 0.25], ["Si", "8f", 0.148, 0.3186, 0.3435], ["As", "8f", 0.2394, 0.4276, 0.2545], ["As", "8f", 0.2455, 0.198, 0.2945]], "relaxed_in": "r²SCAN+rVV10", "starting_structure": "a measured one from the Crystallography Open Database"}, "values": {"host_band_gap_eV": 1.32, "stable_charges": [1, -1], "transition_levels": [{"charges": "+1/-1", "above_valence_band_eV": 0.86, "below_conduction_band_eV": 0.46}]}, "ground_state": {"method": "r²SCAN+rVV10", "program": "our DFT code", "energy_above_hull_meV_per_atom": 0, "magnetic_order": "none"}, "notes_on_the_results": {"notes": ["VASP then ran HSE06 on three of the defect's structures and on the perfect cell, with the atoms held. Those are the states that were stable in r²SCAN or might become so, and the hybrid hasn't tested any other charge. The valence-band top is the perfect cell's highest level, moved by r²SCAN's step from its k-point to the true top, and the gap of 1.3 eV is HSE06's by our DFT code.", "As the Fermi level rises through the gap, the defect's charge goes from +1 to −1. (+1/−1) lies 0.86 eV above the valence-band top and 0.46 eV below the conduction-band bottom. It takes more than one electron at once (negative U), and there the charge 0 lies 0.44 eV higher by a hydrogen-like estimate.", "Counting from the valence-band top, the study from r²SCAN+rVV10's energies, in the same gap, has (+1/−1) at 0.79 eV.", "At a charge of +1, it has 1 As at 1.52 Å. At a charge of −1, it has 4 Ba at 2.55 to 2.69 Å and 3 As at 3.05 to 3.10 Å.", "The remaining notes are on the crystal's structure and ground state.", "At its size, the gap in r²SCAN+rVV10 is typically 20 to 40% too narrow, by our tests, and can be under half the real one."]}, "run_times": {"this_property": ["Our DFT code, r²SCAN single point (18 atoms, 3×3×3 k-mesh): 14 s on 4 vCPUs (AMD EPYC).", "Our DFT code, r²SCAN single point (18 atoms, 80 k-points): 10 s on 16 vCPUs (AMD EPYC).", "Our DFT code, r²SCAN single point with band energies, 4 runs (18 atoms, 3×3×3 k-mesh): from 8 s (bands at 15 k-points) to 19 s (bands at 71 k-points) on 16 vCPUs (AMD EPYC), summing to 46 s.", "Our DFT code, r²SCAN single point with band energies (18 atoms, 36 k-points, bands at 4 k-points): 11 s on 4 vCPUs (AMD EPYC 9R45).", "Our DFT code, HSE06 single point with band energies (18 atoms, 36 k-points, bands at 4 k-points): 2.5 min on 32 vCPUs (AMD EPYC).", "Our DFT code, r²SCAN DFPT Γ-point phonons, permittivity and Born charges with their ground state (18 atoms, 48 k-points, further k-points of its own for the field's response): 9 s on one H100 GPU.", "pydefect, finite-size charge corrections, 16 runs: 2 s each on 4 vCPUs (AMD EPYC), summing to 32 s.", "Its runs, timed or not, include those on the perfect crystal, and the semilocal search for the defect's structures."]}}